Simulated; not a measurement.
{"formula": "Y2Pd2Ag", "space_group": "P4/mbm", "property": "orbital make-up of the electronic states", "method": {"name": "r²SCAN, with Löwdin's projections of the states", "program": "our DFT code", "known_error": "In our tests on 61 crystals, our DFT code and VASP agreed within 0.05 eV on a centre and 1 point on a share nine times in ten, but another choice of orbitals often changes a share by 10 to 60% of itself, and typically moves a centre by 0.1 eV, or by 0.3 for an early metal's d and 0.7 for a metal's p."}, "notes": ["Our DFT code projects the states on free atoms' orbitals, made orthogonal by Löwdin's method, and our own script averages over energy, so counts and shares are approximate.", "A shell's centre is the mean energy of the middle 80% of its filled states, over all its element's atoms, and its marks are the means around their 10% and 90% points. Its count includes its share of the bonds, so a formally empty shell has one too.", "Energies are from the Fermi level, and states are counted down to −12 eV, or −17 for Y 4d. A shell may have gaps between its marks, so its centre is a mean and needn't be a level. Weight in a distant band can pull a mark far out, and the centre too.", "Densities of states are of both spins, and are converged to about 5%, except beside narrow peaks and in dips. Those at the Fermi level are averaged over about 0.1 eV, so beside a steep edge they take in its tail.", "The rest of the states lies in shells that aren't named, such as most elements' outer s, or in no orbital, as between the atoms. Most metals' empty p shells aren't projected on, so their neighbours' counts and shares take in part of that weight.", "The d shell of Y is wide enough to take in part of the neighbours' states, so its weight in the filled states and at the Fermi level can be too high."], "structure": {"cell": {"a": 7.62, "c": 3.691}, "sites": [["Y", "4g", 0.1714, 0.6714, 0], ["Pd", "4h", 0.3697, 0.8697, 0.5], ["Ag", "2b", 0, 0, 0.5]], "relaxed_in": "r²SCAN", "starting_structure": "a calculated one from the Open Quantum Materials Database"}, "values": {"filled_shells": {"Y 4d": {"electrons_per_atom": 1.9, "centre_eV": -2.52, "lower_mark_eV": -4.8, "upper_mark_eV": -0.3}, "Pd 4d": {"electrons_per_atom": 9.3, "centre_eV": -3.46, "lower_mark_eV": -4.5, "upper_mark_eV": -2.5}, "Ag 4d": {"electrons_per_atom": 9.8, "centre_eV": -4.84, "lower_mark_eV": -5.2, "upper_mark_eV": -3.6}}, "states_at_the_fermi_level_per_eV_per_atom": 0.53, "mean_states_per_eV_per_atom_in_ranges_from_the_fermi_level": {"−1.5 to 0 eV": 0.39, "−0.3 to 0 eV": 0.47, "0 to 0.3 eV": 0.63, "0 to 1.5 eV": 0.69}, "shares_at_the_fermi_level_percent": {"Y 4d": 60, "Pd 4d": 8, "Ag 4d": 2, "the rest": 30}, "states_at_the_fermi_level_per_eV_per_atom_of_its_element": {"Y 4d": 0.79, "Pd 4d": 0.11, "Ag 4d": 0.041}}, "ground_state": {"method": "r²SCAN", "program": "our DFT code", "energy_above_hull_meV_per_atom": 3, "magnetic_order": "none"}, "notes_on_the_results": {"notes": ["Within 1.5 eV of the Fermi level the density of states, per eV and atom and averaged over about 0.1 eV, is highest (0.96) at +1.00 eV. It stays above half of that from −0.13 to +1.28 eV. Within 1.5 eV of the Fermi level it is lowest (0.18) at the lower end of that range."]}, "run_times": {"this_property": ["Our DFT code, r²SCAN single point with density of states (10 atoms, 250 k-points, 1,458-point k-mesh for the density of states): 21 s on 16 vCPUs (AMD EPYC)."]}}